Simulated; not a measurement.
{"formula": "Lu2Mo2C3", "space_group": "C2/m", "property": "optical response and colour of a metal", "method": {"name": "r²SCAN", "program": "dft", "known_error": "In our tests on 21 metals, its reflectance near 633 nm missed the measured one by 4 percentage points in the median, but by 19 to 28 in copper, TiN and AuAl₂, and in an earlier test by 38 in VN."}, "notes": ["The spectrum is that of independent particles, without local fields or spin–orbit coupling. The free electrons' damping isn't calculated, but taken as 0.1 eV. The transitions between bands are smeared by 0.1 eV, and their lifetimes, which would smooth peaks and dips, are left out.", "A reflectance is a flat surface's at normal incidence, and the colour is that of its mirror reflection in daylight. They and ε are means over polarisations. The film is free-standing and has that mean ε, and the sunlight is AM1.5G. The sphere is far smaller than the wavelength, and a value for a range is a mean over photon energy.", "The lowest plasmon is taken as the first energy at which ε₁ rises through zero with an ε₂ under 2, or under 5 if that zero is sharp. The strongest peak of energy loss can lie far higher. Over 8 eV ε₁ often grazes zero, so the plasmon can be many eV wide, and another zero could have counted. Its energy hasn't been tested against measurement."], "caution": "The crystal's structure or ground state is in some doubt; see the notes after the results.", "structure": {"cell": {"a": 11.206, "b": 3.328, "c": 5.576, "beta": 109.27}, "sites": [["Lu", "4i", 0.3841, 0, 0.6822], ["Mo", "4i", 0.1476, 0, 0.8667], ["C", "2a", 0, 0, 0], ["C", "4i", 0.2697, 0, 0.2476]], "relaxed_in": "r²SCAN", "starting_structure": "a calculated one from the Materials Project"}, "values": {"unscreened_plasma_energy_of_free_electrons_eV": 2.8, "least_unscreened_plasma_energy_over_polarisations_eV": 2.13, "polarisation_of_plasmon_and_onset": "in the direction in which the crystal conducts best", "lowest_plasmon_eV": 18.37, "interband_onset_eV": null, "reflectance_percent": {"450 nm": 42, "550 nm": 46, "633 nm": 46, "650 nm": 46}, "permittivity_at_633_nm": {"ε1": 4.9, "ε2": 15}, "interband_ε2": {"0.5 eV": 35, "0.75 eV": 33, "1 eV": 26, "1.25 eV": 23, "1.5 eV": 22, "2 eV": 15, "3 eV": 14, "5 eV": 8.4}, "colour_CIELAB": {"L*": 73, "a*": -1, "b*": 3, "C*": 3}, "sunlight_absorbed_by_an_opaque_piece_percent": 50, "daylight_through_a_10_nm_film_percent": 29, "width_of_hyperbolic_range_eV": 0.0, "absorption_of_a_small_sphere_in_water_um2_per_um3": {"400 to 700 nm": 14, "700 to 1350 nm": 5.9}, "mean_interband_ε2_from_800_to_2500_nm": 27}, "ground_state": {"method": "r²SCAN", "program": "dft", "energy_above_hull_meV_per_atom": 44, "magnetic_order": "none"}, "notes_on_the_results": {"notes": ["The free electrons' plasma energy is 2.80 eV (3.4 at 35° from c, 2.7 along b and 2.1 at 54° from a). The plasmon is given for light polarised in the direction in which the crystal conducts best. That polarisation's ε₁ first rises through zero at 1.41 eV, but with an ε₂ of 17 that is too damped to count as a plasmon. The lowest zero that is sharp, or has little loss, is the plasmon at 18.37 eV.", "For light polarised in the direction in which the crystal conducts best, the ε₂ of the transitions between bands is already over 1 at 0.3 eV, the lowest energy that is looked at, so no onset is given. A clear window, in which it stays under 1 just above the plasmon, is looked for only where the plasmon lies under 5 eV.", "At 633 nm, by axis, ε is −0.89 + 17i at 45° from c, 6.8 + 16i along b and 8.8 + 13i at 25° from a. Depending on the polarisation, the reflectance runs from 41 to 51%, a contrast of 10 points.", "The absorption of a small sphere of it in water has no strong, clear peak between 0.5 and 5 eV, but rises to 39 μm² per μm³ by 5 eV. The sphere's plasmon needs ε₁ near −3.5 and a small ε₂.", "From 5.32 eV to 8 eV, the highest that is looked at, ε₁ is negative for one polarisation and positive for another, and that is the widest of several such stretches. But to count as hyperbolic it has to be larger in size than ε₂ in both, and no such range is 0.05 eV wide. Within that stretch it comes nearest at 6.53 eV, where ε is −2.1 + 9.1i at 8° from a and 2.4 + 10i nearly perpendicular to the ab plane.", "The remaining notes are on the crystal's structure and ground state.", "The crystal lies 44 meV per atom above another structure of this formula, one built by analogy with a form of Tb₂Mo₂C₃, in space group C2/m too but with its atoms arranged differently."]}, "run_times": {"this_property": ["r²SCAN single point with independent-particle optics (7 atoms, 648 k-points, 51 empty bands): 54 min on 4 vCPUs (AMD EPYC)."]}}